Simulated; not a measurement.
{"formula": "HfTaV2Ge2", "space_group": "P4mm", "property": "optical response and colour of a metal", "method": {"name": "r²SCAN", "program": "dft", "known_error": "In our tests on 21 metals, its reflectance near 633 nm missed the measured one by 4 percentage points in the median, but by 19 to 28 in copper, TiN and AuAl₂, and in an earlier test by 38 in VN."}, "notes": ["The spectrum is that of independent particles, without local fields or spin–orbit coupling. The free electrons' damping isn't calculated, but taken as 0.1 eV. The transitions between bands are smeared by 0.1 eV, and their lifetimes, which would smooth peaks and dips, are left out.", "A reflectance is a flat surface's at normal incidence, and the colour is that of its mirror reflection in daylight. They and ε are means over polarisations. The film is free-standing and has that mean ε, and the sunlight is AM1.5G. The sphere is far smaller than the wavelength, and a value for a range is a mean over photon energy.", "These are the figures of the magnetic order that is given, and can change much with that order. The plasma energy and colour can be far off if the moments are false.", "The lowest plasmon is taken as the first energy at which ε₁ rises through zero with an ε₂ under 2, or under 5 if that zero is sharp. The strongest peak of energy loss can lie far higher. Over 8 eV ε₁ often grazes zero, so the plasmon can be many eV wide, and another zero could have counted. Its energy hasn't been tested against measurement."], "caution": "The crystal's structure or ground state is in some doubt; see the notes after the results.", "structure": {"cell": {"a": 3.631, "c": 7.181}, "sites": [["Hf", "1a", 0, 0, 0], ["Ta", "1b", 0.5, 0.5, 0.2712], ["V", "2c", 0.5, 0, 0.632], ["Ge", "1a", 0, 0, 0.3787], ["Ge", "1b", 0.5, 0.5, 0.887]], "relaxed_in": "r²SCAN", "starting_structure": "a calculated one from the Open Quantum Materials Database"}, "values": {"unscreened_plasma_energy_of_free_electrons_eV": 3.32, "least_unscreened_plasma_energy_over_polarisations_eV": 2.67, "polarisation_of_plasmon_and_onset": "across c", "lowest_plasmon_eV": 19.61, "interband_onset_eV": null, "reflectance_percent": {"450 nm": 52, "550 nm": 54, "633 nm": 54, "650 nm": 54}, "permittivity_at_633_nm": {"ε1": 3.0, "ε2": 23}, "interband_ε2": {"0.5 eV": 61, "0.75 eV": 52, "1 eV": 36, "1.25 eV": 31, "1.5 eV": 27, "2 eV": 23, "3 eV": 18, "5 eV": 9.2}, "colour_CIELAB": {"L*": 78, "a*": 1, "b*": 2, "C*": 2}, "sunlight_absorbed_by_an_opaque_piece_percent": 43, "daylight_through_a_10_nm_film_percent": 21, "width_of_hyperbolic_range_eV": 0.0, "absorption_of_a_small_sphere_in_water_um2_per_um3": {"400 to 700 nm": 13, "700 to 1350 nm": 4.7}, "mean_interband_ε2_from_800_to_2500_nm": 41}, "ground_state": {"method": "r²SCAN", "program": "dft", "energy_above_hull_meV_per_atom": 16, "magnetic_order": "antiferromagnetic", "kind_of_order_is_decided_in_this_method": false}, "notes_on_the_results": {"notes": ["The free electrons' plasma energy is 3.32 eV (3.6 across c and 2.7 along c). The plasmon is given for light polarised across c, where the crystal conducts best. That polarisation's ε₁ first rises through zero at 0.45 eV, but with an ε₂ of 68 that is too damped to count as a plasmon. The lowest zero that is sharp, or has little loss, is the plasmon at 19.61 eV.", "For light polarised across c, the ε₂ of the transitions between bands is already over 1 at 0.3 eV, the lowest energy that is looked at, so no onset is given. A clear window, in which it stays under 1 just above the plasmon, is looked for only where the plasmon lies under 5 eV.", "At 633 nm, by axis, ε is 6.2 + 21i across c and −3.4 + 27i along c. Depending on the polarisation, it reflects 51% across c and 61% along c, a contrast of 10 points.", "The absorption of a small sphere of it in water has no strong, clear peak between 0.5 and 5 eV, but rises to 47 μm² per μm³ by 5 eV. The sphere's plasmon needs ε₁ near −3.5 and a small ε₂.", "From 1.68 eV to 2.95 eV, ε₁ is negative for one polarisation and positive for another, and that is the widest of several such stretches. But to count as hyperbolic it has to be larger in size than ε₂ in both, and no such range is 0.05 eV wide. Within that stretch it comes nearest at 2.14 eV, where ε is 5.1 + 22i across c and −5.1 + 22i along c.", "The remaining notes are on the crystal's structure and ground state.", "The magnetic order is undecided, since the lowest states are too close to rank with confidence. Only some starts reach its moments, and DFT often gives such a metal moments that the real one lacks, so this one's may not be real."]}, "run_times": {"this_property": ["r²SCAN single point with independent-particle optics (6 atoms, 968 k-points, 484-point k-mesh for the optics, 97 bands, k·p interpolation between the k-points, spin-polarised): 3.6 min on 4 vCPUs (AMD EPYC)."]}}